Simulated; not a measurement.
{"formula": "Fe3O4", "space_group": "Imma", "property": "Bader charges", "method": {"name": "r²SCAN+U (U = 2.5 eV on Fe), with Bader's analysis of the density", "program": "our DFT code", "known_error": "In our tests on over 100 crystals, our DFT code's and VASP's mean charges of an element differed by 0.01 e in the median, and by about 0.3 e at most, in perchlorates, where our DFT code's match a calculation with all the electrons."}, "notes": ["Sites are numbered by element in the order of the structure's list, and are given only where an element's atoms differ by 0.05 e or more.", "A Bader charge is not an oxidation state: in a salt it's usually smaller, and in an alloy it also counts how the atoms share the space.", "Our own script averages the atoms' charges, and gives any maximum of the density on a bond between two like atoms of a non-metal or metalloid to those atoms.", "The remaining notes are on the crystal's structure and ground state.", "In our tests on oxides, the gap in r²SCAN with a U missed measured ones by 0.5 eV on average, and was about as often too wide as too narrow.", "r²SCAN+U can choose the wrong magnetic order, or give one to a crystal that really has none."], "structure": {"cell": {"a": 5.914, "b": 5.979, "c": 8.506}, "sites": [["Fe", "4a", 0, 0, 0], ["Fe", "4c", 0.25, 0.25, 0.25], ["Fe", "4e", 0, 0.25, 0.6309], ["O", "8h", 0, 0.0041, 0.2382], ["O", "8i", 0.2358, 0.25, 0.9982]], "relaxed_in": "r²SCAN+U (U = 2.5 eV on Fe)", "starting_structure": "a calculated one from the Materials Project"}, "values": {"mean_charges_e": {"Fe": 1.74, "O": -1.3}, "charges_of_unlike_sites_e": {"Fe1": 1.9, "Fe2": 1.5, "Fe3": 1.81}, "mean_basin_volumes_Å3": {"Fe": 8.6, "O": 12.3}}, "ground_state": {"method": "r²SCAN+U", "program": "our DFT code", "energy_above_hull_meV_per_atom": 0, "magnetic_order": "ferrimagnetic"}, "run_times": {"this_property": ["Our DFT code, r²SCAN+U single point with Bader charges (14 atoms, 245 k-points, spin-polarised): 32 s on 16 vCPUs (Intel Xeon)."]}}